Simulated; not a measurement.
{"series": "Monolayers of CuInP₂S₆'s type, with Cu, Ga and X", "what_changes": "the element X", "about": "These values are gathered from the members' own records, and the series may have further members that aren't given here. A pair of members is compared in the methods that have both. The methods disagree on it if two put it in opposite orders, each by more than any stated margin, and it's otherwise too close to tell if one is within that margin. Signs are counted likewise. A percentage is null where the mean size is within the margin. Agreement between methods doesn't show that they're right.", "quantities": [{"quantity": "the size of the polarisation, in pC/m", "methods_and_checks": ["Plane-wave PAW DFT in VASP, for free-standing layers with static nuclei, each in its method's own structure. Any values in HSE06 or the RPA are instead single points on the r²SCAN+rVV10 structures. Each layer's type of structure is assumed, and it may never have been made in that form. The cell is hexagonal, with 10 atoms. The polar shift is the height of the mobile ion (Cu or Ag) over the middle of the chalcogens' two planes. The barrier is the top of the path over the polar form, with that form's lattice held. Polarisations, energies and gaps weren't checked against measurements. r²SCAN+rVV10's polar displacements are 21% off those measured in bulk crystals."], "members": [{"member": "CuGaP₂Se₆", "note": "In r²SCAN+rVV10, r²SCAN, PBEsol and LDA another form lies lower. Its HSE06 values are at 600 eV and 6×6 k-points, which is finer than in most cases.", "r²SCAN+rVV10": 3.2, "r²SCAN": 3.23, "PBEsol": 2.94, "LDA": 2.93, "HSE06": 3.17}, {"member": "CuGaP₂S₆", "note": "In r²SCAN+rVV10, r²SCAN, PBEsol and LDA another form lies lower.", "r²SCAN+rVV10": 4.18, "r²SCAN": 4.27, "PBEsol": 3.89, "LDA": 3.85, "HSE06": 4.24}], "agreement": {"margin": 0.1, "all methods": {"on_each_member's_sign": {"agree": 2, "disagree": 0}, "on_each_pair's_order": {"agree": 1, "disagree": 0}}, "r²SCAN against r²SCAN+rVV10": {"on_each_member's_sign": {"agree": 2, "disagree": 0}, "on_each_pair's_order": {"agree": 1, "disagree": 0}, "mean_difference": 0.06, "mean_absolute_difference_as_percent_of_the_mean_size": 1.6, "mean_absolute_difference_in_changes_between_members_as_percent_of_their_mean_size": 6.1}, "PBEsol against r²SCAN+rVV10": {"on_each_member's_sign": {"agree": 2, "disagree": 0}, "on_each_pair's_order": {"agree": 1, "disagree": 0}, "mean_difference": -0.275, "mean_absolute_difference_as_percent_of_the_mean_size": 7.5, "mean_absolute_difference_in_changes_between_members_as_percent_of_their_mean_size": 3.1}, "LDA against r²SCAN+rVV10": {"on_each_member's_sign": {"agree": 2, "disagree": 0}, "on_each_pair's_order": {"agree": 1, "disagree": 0}, "mean_difference": -0.3, "mean_absolute_difference_as_percent_of_the_mean_size": 8.1, "mean_absolute_difference_in_changes_between_members_as_percent_of_their_mean_size": 6.1}, "HSE06 against r²SCAN+rVV10": {"on_each_member's_sign": {"agree": 2, "disagree": 0}, "on_each_pair's_order": {"agree": 1, "disagree": 0}, "mean_difference": 0.015, "mean_absolute_difference_as_percent_of_the_mean_size": 1.2, "mean_absolute_difference_in_changes_between_members_as_percent_of_their_mean_size": 9.2}}}, {"quantity": "the barrier to uniform reversal with the lattice held, in meV per cell", "methods_and_checks": ["Plane-wave PAW DFT in VASP, for free-standing layers with static nuclei, each in its method's own structure. Any values in HSE06 or the RPA are instead single points on the r²SCAN+rVV10 structures. Each layer's type of structure is assumed, and it may never have been made in that form. The cell is hexagonal, with 10 atoms. The polar shift is the height of the mobile ion (Cu or Ag) over the middle of the chalcogens' two planes. The barrier is the top of the path over the polar form, with that form's lattice held. Polarisations, energies and gaps weren't checked against measurements. r²SCAN+rVV10's polar displacements are 21% off those measured in bulk crystals."], "members": [{"member": "CuGaP₂Se₆", "note": "In r²SCAN+rVV10, r²SCAN, PBEsol and LDA another form lies lower. Its HSE06 values are at 600 eV and 6×6 k-points, which is finer than in most cases.", "r²SCAN+rVV10": 89.49, "r²SCAN": 143.71, "PBEsol": 31.26, "LDA": 22.13, "HSE06": 85.27}, {"member": "CuGaP₂S₆", "note": "In r²SCAN+rVV10, r²SCAN, PBEsol and LDA another form lies lower.", "r²SCAN+rVV10": 217.36, "r²SCAN": 272.52, "PBEsol": 188.37, "LDA": 165.51, "HSE06": 210.92}], "agreement": {"margin": 0.5, "all methods": {"on_each_member's_sign": {"agree": 2, "disagree": 0}, "on_each_pair's_order": {"agree": 1, "disagree": 0}}, "r²SCAN against r²SCAN+rVV10": {"on_each_member's_sign": {"agree": 2, "disagree": 0}, "on_each_pair's_order": {"agree": 1, "disagree": 0}, "mean_difference": 54.7, "mean_absolute_difference_as_percent_of_the_mean_size": 35.6, "mean_absolute_difference_in_changes_between_members_as_percent_of_their_mean_size": 0.7}, "PBEsol against r²SCAN+rVV10": {"on_each_member's_sign": {"agree": 2, "disagree": 0}, "on_each_pair's_order": {"agree": 1, "disagree": 0}, "mean_difference": -43.6, "mean_absolute_difference_as_percent_of_the_mean_size": 28.4, "mean_absolute_difference_in_changes_between_members_as_percent_of_their_mean_size": 22.9}, "LDA against r²SCAN+rVV10": {"on_each_member's_sign": {"agree": 2, "disagree": 0}, "on_each_pair's_order": {"agree": 1, "disagree": 0}, "mean_difference": -59.6, "mean_absolute_difference_as_percent_of_the_mean_size": 38.8, "mean_absolute_difference_in_changes_between_members_as_percent_of_their_mean_size": 12.1}, "HSE06 against r²SCAN+rVV10": {"on_each_member's_sign": {"agree": 2, "disagree": 0}, "on_each_pair's_order": {"agree": 1, "disagree": 0}, "mean_difference": -5.33, "mean_absolute_difference_as_percent_of_the_mean_size": 3.5, "mean_absolute_difference_in_changes_between_members_as_percent_of_their_mean_size": 1.7}}}, {"quantity": "the energy with no polar shift over the polar form's, on that form's lattice, in meV per cell", "methods_and_checks": ["Plane-wave PAW DFT in VASP, for free-standing layers with static nuclei, each in its method's own structure. Any values in HSE06 or the RPA are instead single points on the r²SCAN+rVV10 structures. Each layer's type of structure is assumed, and it may never have been made in that form. The cell is hexagonal, with 10 atoms. The polar shift is the height of the mobile ion (Cu or Ag) over the middle of the chalcogens' two planes. The barrier is the top of the path over the polar form, with that form's lattice held. Polarisations, energies and gaps weren't checked against measurements. r²SCAN+rVV10's polar displacements are 21% off those measured in bulk crystals."], "members": [{"member": "CuGaP₂Se₆", "note": "In r²SCAN+rVV10, r²SCAN, PBEsol and LDA another form lies lower. Its HSE06 values are at 600 eV and 6×6 k-points, which is finer than in most cases.", "r²SCAN+rVV10": 89.49, "r²SCAN": 148.57, "PBEsol": 28.77, "LDA": 5.26, "HSE06": 85.27}, {"member": "CuGaP₂S₆", "note": "In r²SCAN+rVV10, r²SCAN, PBEsol and LDA another form lies lower.", "r²SCAN+rVV10": 217.36, "r²SCAN": 275.34, "PBEsol": 188.37, "LDA": 165.51, "HSE06": 210.92}], "agreement": {"margin": 0.5, "all methods": {"on_each_member's_sign": {"agree": 2, "disagree": 0}, "on_each_pair's_order": {"agree": 1, "disagree": 0}}, "r²SCAN against r²SCAN+rVV10": {"on_each_member's_sign": {"agree": 2, "disagree": 0}, "on_each_pair's_order": {"agree": 1, "disagree": 0}, "mean_difference": 58.5, "mean_absolute_difference_as_percent_of_the_mean_size": 38.1, "mean_absolute_difference_in_changes_between_members_as_percent_of_their_mean_size": 0.9}, "PBEsol against r²SCAN+rVV10": {"on_each_member's_sign": {"agree": 2, "disagree": 0}, "on_each_pair's_order": {"agree": 1, "disagree": 0}, "mean_difference": -44.9, "mean_absolute_difference_as_percent_of_the_mean_size": 29.2, "mean_absolute_difference_in_changes_between_members_as_percent_of_their_mean_size": 24.8}, "LDA against r²SCAN+rVV10": {"on_each_member's_sign": {"agree": 2, "disagree": 0}, "on_each_pair's_order": {"agree": 1, "disagree": 0}, "mean_difference": -68.0, "mean_absolute_difference_as_percent_of_the_mean_size": 44.3, "mean_absolute_difference_in_changes_between_members_as_percent_of_their_mean_size": 25.3}, "HSE06 against r²SCAN+rVV10": {"on_each_member's_sign": {"agree": 2, "disagree": 0}, "on_each_pair's_order": {"agree": 1, "disagree": 0}, "mean_difference": -5.33, "mean_absolute_difference_as_percent_of_the_mean_size": 3.5, "mean_absolute_difference_in_changes_between_members_as_percent_of_their_mean_size": 1.7}}}, {"quantity": "the polar shift, in Å", "methods_and_checks": ["Plane-wave PAW DFT in VASP, for free-standing layers with static nuclei, each in its method's own structure. Any values in HSE06 or the RPA are instead single points on the r²SCAN+rVV10 structures. Each layer's type of structure is assumed, and it may never have been made in that form. The cell is hexagonal, with 10 atoms. The polar shift is the height of the mobile ion (Cu or Ag) over the middle of the chalcogens' two planes. The barrier is the top of the path over the polar form, with that form's lattice held. Polarisations, energies and gaps weren't checked against measurements. r²SCAN+rVV10's polar displacements are 21% off those measured in bulk crystals."], "members": [{"member": "CuGaP₂Se₆", "note": "In r²SCAN+rVV10, r²SCAN, PBEsol and LDA another form lies lower. Its HSE06 values are at 600 eV and 6×6 k-points, which is finer than in most cases.", "r²SCAN+rVV10": 1.25, "r²SCAN": 1.316, "PBEsol": 1.236, "LDA": 1.222}, {"member": "CuGaP₂S₆", "note": "In r²SCAN+rVV10, r²SCAN, PBEsol and LDA another form lies lower.", "r²SCAN+rVV10": 1.323, "r²SCAN": 1.36, "PBEsol": 1.329, "LDA": 1.321}], "agreement": {"margin": 0.01, "all methods": {"on_each_member's_sign": {"agree": 2, "disagree": 0}, "on_each_pair's_order": {"agree": 1, "disagree": 0}}, "r²SCAN against r²SCAN+rVV10": {"on_each_member's_sign": {"agree": 2, "disagree": 0}, "on_each_pair's_order": {"agree": 1, "disagree": 0}, "mean_difference": 0.0515, "mean_absolute_difference_as_percent_of_the_mean_size": 4.0, "mean_absolute_difference_in_changes_between_members_as_percent_of_their_mean_size": 39.7}, "PBEsol against r²SCAN+rVV10": {"on_each_member's_sign": {"agree": 2, "disagree": 0}, "on_each_pair's_order": {"agree": 1, "disagree": 0}, "mean_difference": -0.004, "mean_absolute_difference_as_percent_of_the_mean_size": 0.8, "mean_absolute_difference_in_changes_between_members_as_percent_of_their_mean_size": 27.4}, "LDA against r²SCAN+rVV10": {"on_each_member's_sign": {"agree": 2, "disagree": 0}, "on_each_pair's_order": {"agree": 1, "disagree": 0}, "mean_difference": -0.015, "mean_absolute_difference_as_percent_of_the_mean_size": 1.2, "mean_absolute_difference_in_changes_between_members_as_percent_of_their_mean_size": 35.6}}}, {"quantity": "the gap, in eV", "methods_and_checks": ["Plane-wave PAW DFT in VASP, for free-standing layers with static nuclei, each in its method's own structure. Any values in HSE06 or the RPA are instead single points on the r²SCAN+rVV10 structures. Each layer's type of structure is assumed, and it may never have been made in that form. The cell is hexagonal, with 10 atoms. The polar shift is the height of the mobile ion (Cu or Ag) over the middle of the chalcogens' two planes. The barrier is the top of the path over the polar form, with that form's lattice held. Polarisations, energies and gaps weren't checked against measurements. r²SCAN+rVV10's polar displacements are 21% off those measured in bulk crystals."], "members": [{"member": "CuGaP₂Se₆", "note": "In r²SCAN+rVV10, r²SCAN, PBEsol and LDA another form lies lower. Its HSE06 values are at 600 eV and 6×6 k-points, which is finer than in most cases.", "r²SCAN+rVV10": 1.235, "r²SCAN": 1.216, "PBEsol": 0.928, "PBEsol with spin–orbit coupling": 0.868, "LDA": 0.907, "HSE06": 1.88}, {"member": "CuGaP₂S₆", "note": "In r²SCAN+rVV10, r²SCAN, PBEsol and LDA another form lies lower.", "r²SCAN+rVV10": 1.879, "r²SCAN": 1.849, "PBEsol": 1.589, "PBEsol with spin–orbit coupling": 1.578, "LDA": 1.626, "HSE06": 2.655}], "agreement": {"margin": 0.02, "all methods": {"on_each_member's_sign": {"agree": 2, "disagree": 0}, "on_each_pair's_order": {"agree": 1, "disagree": 0}}, "r²SCAN against r²SCAN+rVV10": {"on_each_member's_sign": {"agree": 2, "disagree": 0}, "on_each_pair's_order": {"agree": 1, "disagree": 0}, "mean_difference": -0.0245, "mean_absolute_difference_as_percent_of_the_mean_size": 1.6, "mean_absolute_difference_in_changes_between_members_as_percent_of_their_mean_size": 1.7}, "PBEsol against r²SCAN+rVV10": {"on_each_member's_sign": {"agree": 2, "disagree": 0}, "on_each_pair's_order": {"agree": 1, "disagree": 0}, "mean_difference": -0.299, "mean_absolute_difference_as_percent_of_the_mean_size": 19.2, "mean_absolute_difference_in_changes_between_members_as_percent_of_their_mean_size": 2.6}, "PBEsol with spin–orbit coupling against r²SCAN+rVV10": {"on_each_member's_sign": {"agree": 2, "disagree": 0}, "on_each_pair's_order": {"agree": 1, "disagree": 0}, "mean_difference": -0.334, "mean_absolute_difference_as_percent_of_the_mean_size": 21.5, "mean_absolute_difference_in_changes_between_members_as_percent_of_their_mean_size": 10.2}, "LDA against r²SCAN+rVV10": {"on_each_member's_sign": {"agree": 2, "disagree": 0}, "on_each_pair's_order": {"agree": 1, "disagree": 0}, "mean_difference": -0.291, "mean_absolute_difference_as_percent_of_the_mean_size": 18.7, "mean_absolute_difference_in_changes_between_members_as_percent_of_their_mean_size": 11.6}, "HSE06 against r²SCAN+rVV10": {"on_each_member's_sign": {"agree": 2, "disagree": 0}, "on_each_pair's_order": {"agree": 1, "disagree": 0}, "mean_difference": 0.71, "mean_absolute_difference_as_percent_of_the_mean_size": 45.6, "mean_absolute_difference_in_changes_between_members_as_percent_of_their_mean_size": 20.3}}}]}